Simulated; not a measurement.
{"formula": "Ba4CoRe2O12", "space_group": "R-3m", "property": "electric field gradients and quadrupole couplings", "method": {"name": "r²SCAN+U (U = 2.3 eV on Co)", "program": "dft", "known_error": "In our tests on 74 crystals, none a known magnet or with a U, 83 quadrupole couplings lay typically 10% from the measured ones, but small ones can be far off, and in four salts with nearly degenerate d orbitals Fe's Mössbauer splittings were mostly 1.6 to 3 times too large."}, "notes": ["The gradients are for atoms at rest. Vzz is the tensor's principal value of largest size. A coupling is the size of eQVzz/h, for the isotope's tabulated quadrupole moment Q (Stone, IAEA, INDC(NDS)-0833, 2021). A site's number counts its element's sites in the structure's order. The gradients are calculated with harder PAW data than usual, which can change the gradients at elements other than Re by about a tenth.", "Spin–orbit coupling is left out, which can move the gradients at and beside Re. In our tests it moved some heavy elements' by next to nothing, and Bi's in Bi₂Se₃ by over half.", "The gradients are those of the magnetic state, whose order, uneven filling of the orbitals or slight distortion can give a site a gradient or an asymmetry that the structure's symmetry forbids. Where it makes a site's atoms differ, the largest is given. An NQR line leaves out the hyperfine field of that order, which would split it.", "The remaining notes are on the crystal's structure and ground state.", "In our tests on oxides, the gap in r²SCAN with a U missed measured ones by 0.5 eV on average, and was about as often too wide as too narrow.", "r²SCAN+U can choose the wrong magnetic order, or give one to a crystal that really has none."], "caution": "Some of these results are doubtful; see the notes after them.", "structure": {"cell": {"a": 5.715, "c": 27.807}, "sites": [["Ba", "6c", 0, 0, 0.131], ["Ba", "6c", 0, 0, 0.2919], ["Co", "3a", 0, 0, 0], ["Re", "6c", 0, 0, 0.4192], ["O", "18h", 0.1562, 0.8438, 0.4541], ["O", "18h", 0.1567, 0.8433, 0.6229]], "relaxed_in": "r²SCAN+U (U = 2.3 eV on Co)", "starting_structure": "a calculated one from the Materials Project"}, "values": {"sites": {"Ba1": {"Vzz_1e21_V_per_m2": 0.88, "asymmetry": 0.0, "isotope": "137Ba", "quadrupole_coupling_size_MHz": 5.02, "highest_NQR_line_MHz": 2.51}, "Ba2": {"Vzz_1e21_V_per_m2": -1.08, "asymmetry": 0.0, "isotope": "137Ba", "quadrupole_coupling_size_MHz": 6.18, "highest_NQR_line_MHz": 3.09}, "Co": {"Vzz_1e21_V_per_m2": 9.56, "asymmetry": 0.0, "isotope": "59Co", "quadrupole_coupling_size_MHz": 97.1, "highest_NQR_line_MHz": 20.8}, "Re": {"Vzz_1e21_V_per_m2": 3.97, "asymmetry": 0.0, "Vzz_axis": "along c", "isotope": "187Re", "quadrupole_coupling_size_MHz": 186, "highest_NQR_line_MHz": 55.9}, "O1": {"Vzz_1e21_V_per_m2": -1.4, "asymmetry": 0.87, "isotope": "17O", "quadrupole_coupling_size_MHz": 0.866, "highest_NQR_line_MHz": 0.234}, "O2": {"Vzz_1e21_V_per_m2": 4.46, "asymmetry": 0.19, "isotope": "17O", "quadrupole_coupling_size_MHz": 2.76, "highest_NQR_line_MHz": 0.822}}}, "ground_state": {"method": "r²SCAN+U", "program": "dft", "energy_above_hull_meV_per_atom": 0, "magnetic_order": "ferromagnetic", "kind_of_order_is_decided_in_this_method": false}, "notes_on_the_results": {"notes": ["By Löwdin's projections, Re's d orbitals hold 4.52 electrons, and dxy + dx²−y² − (dxz + dyz)/2 − dz² is +0.01, with z along the axis of Vzz. These counts move charge from anions to cations, so they compare only between sites with like neighbours, and to about 0.03 electron. A positive imbalance makes Vzz more positive, but uneven p orbitals, which aren't counted, often outweigh it.", "Where the asymmetry is near 1, Vzz's sign and axis say little.", "The remaining notes are on the crystal's structure and ground state.", "The magnetic order is undecided, since the lowest states are too close to rank with confidence.", "The gap depends on the order: in r²SCAN+U and on the same k-points, another state, with opposed spins and no net moment, has a gap that is 0.11 eV wider.", "The electrons with a U may settle in several states, and this is the lowest that a search found in this cell."]}, "run_times": {"this_property": ["r²SCAN+U single point with electric field gradients (19 atoms, 200 k-points, spin-polarised, 800 eV cutoff): 40 s on 16 vCPUs (AMD EPYC).", "r²SCAN+U single point (19 atoms, 200 k-points, spin-polarised): 23 s on 16 vCPUs (AMD EPYC).", "Together these used 17 vCPU-minutes."]}}